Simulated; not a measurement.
{"material": "amorphous SiO₂/largely crystalline HfO₂ with an oxide layer of 75% Ga and 25% Eu", "family": "dipole layers between amorphous silica and largely crystalline hafnia", "design": {"dopant": "Eu", "codopant": "Ga", "share": 75}, "added_cations_1e14_per_cm2": {"Eu": 1.81, "Ga": 5.44}, "method": "Learned potentials made this structure. NEP89 quenched the two films, and PET-MAD relaxed them, and then, with every mass set to 25 u, melted the middle of the stack at 5000 K, held it at 3200 K for 4.5 ps, cooled it to 1400 K in 9 ps and then to 100 K, and relaxed it. r²SCAN in VASP at 420 eV (PAW, Γ point, dipole correction) then relaxed it for up to 12 steps, towards 0.12 eV/Å. Atoms tagged 0 stayed where the potentials put them, and those tagged 2 moved as one body. A threshold shift is the vacuum step of a blank, which is the same stack with a layer of HfO₂, less this stack's. The learned potential is poor for open 4f shells, so it melted Y in place of Eu, and only the DFT relaxation tells the two apart. There Eu is trivalent, with its 4f electrons held in the core, so their levels are left out of the gap. Our DFT code has no PAW file of Eu, Gd or Yb with 4f in the core, so VASP calculated these cells. The undoped ones are our DFT code's.", "check_against_measurements": "This method missed its check: for six elements, differences between mean shifts were 0.32 V off, where 0.25 was allowed and predicting no change gives 0.44. That supports a large change's direction, and not its size. The other quantities are unchecked. No measured shift was compared for Eu. No measured shift was compared for Ga.", "limits": "There is no silicon channel, gate metal or fixed charge, and the layer was put at the interface by hand. The potentials have no explicit long-range electrostatics. PET-MAD's energies favour large dipoles more than r²SCAN's do, so it probably exaggerates differences between layers. The slab's free faces can set its gap. The melt's height is fixed by an assumed volume for each oxide, which the added thickness mostly repeats.", "note": "This is one small glass. Its step scatters from glass to glass by 0.6 to 1.2 V, depending on the layer, so only the mean of many is a prediction. A state's shares are of its weight inside VASP's PAW spheres, and another division would give other shares.", "zero_of_the_shifts": "The blank only adds HfO₂ to HfO₂, which should shift nothing, yet its vacuum step lies 0.26 ± 0.05 V from that of the stack with no layer, for an unknown cause. So the zero of these shifts is unsure by about that much, and those from the blank were mostly more negative than the measured ones. This layer's mean shift is negative from the blank and positive from the stack with no layer, so the calculation doesn't show which way it moves a threshold.", "threshold_shift_of_all_cells_V": {"mean": -0.096, "standard_error": 0.076, "cells": 128, "mean_from_the_stack_with_no_layer": 0.169}, "r2SCAN": {"vacuum_step_hafnia_less_silica_eV": 0.255, "slab_gap_eV": 2.6, "highest_filled_state_shares": {"O": 0.94, "Si": 0.0, "Hf": 0.06, "Ga": 0.0, "Eu": 0.0}, "lowest_empty_state_shares": {"O": 0.44, "Si": 0.1, "Hf": 0.09, "Ga": 0.35, "Eu": 0.03}, "threshold_shift_V": -1.594, "largest_force_left_eV_per_angstrom": 0.15, "dopants": {"Eu": {"effective_coordination_number": 5.45, "oxygen_bond_angstrom": 2.324, "share_of_its_oxygens_on_Si": 0.5, "share_of_its_oxygens_on_Hf": 0.58}, "Ga": {"effective_coordination_number": 3.77, "oxygen_bond_angstrom": 1.854, "share_of_its_oxygens_on_Si": 0.65, "share_of_its_oxygens_on_Hf": 0.35}}, "Si_O_Si_bridges": 38, "oxygens_on_one_Si": 20, "O_O_bonds": 0}, "structure_from_the_learned_potentials": {"cell_angstrom": [10.5, 10.5, 29.0], "elements": "O Si O O O O Si O O O Si O O O Si O O Si O Si O Si O O O Si O Si Si O Si Si O O O O Si O O O O O Si O O O O O Si Si Si Si O O O O O O O O Si O O Si Si Si O O Si O Si O Hf O O O Hf Hf Hf O O O Hf Hf O O O Hf Hf O O Hf O O O O Hf O O Hf Hf Hf O O O O O O Hf O Hf O O O O O Hf O Hf Hf O Hf O Hf O O O O O O Hf O Hf O O O O O Hf Hf O O O O Ga Ga O Ga Ga O O O O Eu O Ga O O O O Ga O O Eu", "tags": "10101111011001011011101010001011110111000010000100101010010000010110110022222221112212211212111112211222112221112121212121212121221122121211121111111111111111111111", "positions_angstrom": [[8.713, 1.944, 17.649], [9.276, 6.598, 8.881], [1.722, 10.086, 10.726], [2.996, 5.014, 5.164], [8.685, 1.578, 11.028], [6.7, 10.37, 10.942], [8.64, 5.5, 11.621], [8.716, 0.167, 14.465], [1.563, 6.036, 6.895], [8.745, 6.486, 10.382], [1.495, 9.35, 12.16], [9.256, 2.443, 7.449], [2.486, 1.594, 8.888], [9.624, 8.229, 14.796], [8.118, 1.306, 7.338], [5.19, 2.32, 13.186], [7.015, 5.412, 11.96], [5.619, 5.34, 8.435], [3.955, 0.972, 11.088], [2.924, 0.395, 9.95], [5.642, 4.404, 14.935], [3.418, 9.474, 7.418], [2.146, 4.894, 13.016], [8.483, 7.932, 8.363], [7.737, 3.18, 13.594], [4.455, 5.193, 5.867], [5.246, 6.572, 5.505], [1.819, 4.564, 6.232], [3.74, 9.571, 14.095], [4.248, 5.209, 7.525], [6.212, 3.093, 14.237], [0.753, 3.833, 10.357], [3.814, 3.508, 11.338], [9.609, 4.202, 11.104], [0.328, 7.123, 8.828], [2.578, 10.113, 13.128], [9.28, 9.417, 13.674], [1.867, 5.042, 10.48], [0.644, 3.569, 8.736], [4.739, 2.2, 7.581], [10.146, 8.079, 6.453], [4.772, 8.794, 6.842], [4.803, 2.263, 11.599], [6.522, 4.073, 7.916], [7.016, 1.912, 6.304], [3.622, 9.763, 9.021], [6.17, 6.789, 7.963], [6.168, 2.43, 10.764], [5.922, 2.996, 6.825], [5.887, 7.631, 6.59], [7.245, 1.25, 10.363], [8.675, 8.676, 6.937], [1.699, 7.751, 12.339], [8.685, 10.321, 6.986], [10.486, 9.724, 12.666], [0.257, 4.085, 6.128], [2.465, 3.141, 6.753], [8.002, 8.572, 12.994], [2.119, 8.528, 7.271], [7.323, 1.287, 8.752], [10.026, 3.853, 7.582], [3.101, 0.407, 6.685], [5.366, 3.873, 5.565], [5.653, 6.18, 11.383], [0.922, 7.451, 7.334], [7.776, 3.106, 18.473], [10.259, 2.714, 13.698], [9.201, 5.213, 7.982], [3.023, 4.858, 11.621], [5.379, 5.405, 9.997], [3.167, 1.871, 7.433], [7.318, 8.254, 6.099], [9.757, 2.379, 22.306], [8.402, 9.383, 23.767], [3.151, 5.879, 23.777], [8.402, 5.879, 23.768], [9.77, 5.878, 22.3], [7.1, 4.126, 23.406], [9.77, 9.38, 22.298], [4.887, 0.695, 17.719], [4.374, 2.381, 20.087], [0.455, 1.546, 16.3], [1.855, 7.629, 23.407], [7.107, 7.63, 23.398], [2.346, 8.347, 19.395], [8.343, 0.643, 21.816], [5.952, 2.381, 23.835], [2.272, 4.179, 16.294], [4.187, 7.632, 19.434], [3.094, 4.122, 21.826], [3.744, 4.727, 17.581], [1.847, 0.631, 23.414], [6.669, 3.949, 17.733], [4.641, 9.467, 20.175], [0.861, 7.129, 17.64], [9.754, 9.275, 20.117], [5.656, 0.296, 15.966], [0.699, 2.379, 23.836], [5.622, 4.127, 22.022], [10.296, 5.662, 18.524], [3.274, 4.017, 19.521], [4.517, 5.88, 22.304], [0.374, 4.127, 22.023], [5.962, 5.884, 23.826], [1.263, 4.313, 19.318], [0.353, 4.227, 16.881], [3.106, 7.631, 21.822], [5.621, 0.633, 22.022], [4.505, 2.381, 22.313], [9.937, 1.981, 20.058], [0.325, 2.602, 18.36], [7.154, 9.742, 19.584], [5.963, 9.378, 23.828], [5.827, 7.734, 11.432], [5.632, 7.631, 22.01], [9.052, 4.062, 18.777], [7.1, 0.632, 23.405], [7.15, 1.963, 19.51], [4.517, 9.381, 22.306], [7.921, 7.732, 19.78], [3.143, 2.382, 23.795], [5.457, 0.696, 19.627], [8.344, 4.12, 21.818], [2.166, 0.804, 16.746], [0.71, 5.883, 23.83], [9.544, 6.321, 20.189], [3.151, 9.382, 23.778], [4.1, 5.734, 20.124], [0.373, 0.634, 22.023], [3.092, 0.643, 21.827], [8.514, 8.467, 16.544], [9.381, 9.822, 17.696], [1.849, 4.126, 23.413], [8.394, 2.381, 23.786], [5.323, 9.773, 13.701], [0.384, 7.63, 22.013], [2.178, 6.08, 15.418], [8.357, 7.632, 21.813], [8.748, 0.462, 19.424], [0.785, 9.087, 18.636], [8.717, 7.111, 17.97], [0.709, 9.377, 23.829], [2.454, 2.83, 14.84], [6.801, 9.364, 16.47], [8.263, 6.925, 14.046], [2.457, 7.563, 16.596], [1.779, 9.314, 16.729], [6.389, 9.222, 12.242], [9.052, 2.699, 12.337], [4.151, 5.959, 12.085], [3.703, 0.102, 15.381], [1.175, 2.716, 11.448], [6.579, 1.941, 15.408], [5.743, 5.663, 16.858], [4.1, 7.413, 17.409], [1.481, 3.084, 13.307], [7.383, 6.81, 15.572], [6.24, 7.049, 19.072], [1.224, 0.574, 18.581], [9.306, 5.91, 13.017], [2.417, 6.73, 13.682], [2.416, 2.62, 17.756], [3.448, 8.052, 14.559], [9.02, 2.043, 15.407]]}, "structure_after_r2SCAN": {"cell_angstrom": [10.5, 10.5, 29.0], "elements": "O Si O O O O Si O O O Si O O O Si O O Si O Si O Si O O O Si O Si Si O Si Si O O O O Si O O O O O Si O O O O O Si Si Si Si O O O O O O O O Si O O Si Si Si O O Si O Si O Hf O O O Hf Hf Hf O O O Hf Hf O O O Hf Hf O O Hf O O O O Hf O O Hf Hf Hf O O O O O O Hf O Hf O O O O O Hf O Hf Hf O Hf O Hf O O O O O O Hf O Hf O O O O O Hf Hf O O O O Ga Ga O Ga Ga O O O O Eu O Ga O O O O Ga O O Eu", "tags": "10101111011001011011101010001011110111000010000100101010010000010110110022222221112212211212111112211222112221112121212121212121221122121211121111111111111111111111", "positions_angstrom": [[8.822, 1.615, 17.702], [9.276, 6.598, 8.881], [1.742, 10.022, 10.719], [2.996, 5.014, 5.164], [8.69, 1.556, 10.995], [6.677, 10.365, 10.941], [8.672, 5.442, 11.598], [8.765, 0.271, 14.249], [1.563, 6.036, 6.895], [8.745, 6.451, 10.37], [1.514, 9.251, 12.142], [9.256, 2.443, 7.449], [2.486, 1.594, 8.888], [9.649, 8.256, 14.785], [8.118, 1.306, 7.338], [5.228, 2.2, 13.161], [7.046, 5.363, 11.938], [5.619, 5.34, 8.435], [3.934, 0.954, 11.086], [2.908, 0.382, 9.956], [5.663, 4.268, 14.924], [3.418, 9.474, 7.418], [2.132, 4.865, 12.958], [8.483, 7.932, 8.363], [7.75, 3.116, 13.574], [4.455, 5.193, 5.867], [5.246, 6.572, 5.505], [1.819, 4.564, 6.232], [3.764, 9.418, 14.088], [4.248, 5.209, 7.525], [6.237, 2.963, 14.227], [0.761, 3.812, 10.356], [3.831, 3.484, 11.366], [9.649, 4.164, 11.071], [0.328, 7.123, 8.828], [2.615, 9.978, 13.118], [9.298, 9.422, 13.637], [1.902, 5.006, 10.441], [0.644, 3.569, 8.736], [4.739, 2.2, 7.581], [10.146, 8.079, 6.453], [4.772, 8.794, 6.842], [4.806, 2.225, 11.594], [6.522, 4.073, 7.916], [7.016, 1.912, 6.304], [3.622, 9.763, 9.021], [6.17, 6.789, 7.963], [6.154, 2.413, 10.731], [5.922, 2.996, 6.825], [5.887, 7.631, 6.59], [7.238, 1.238, 10.361], [8.675, 8.676, 6.937], [1.696, 7.652, 12.34], [8.685, 10.321, 6.986], [10.508, 9.642, 12.611], [0.257, 4.085, 6.128], [2.465, 3.141, 6.753], [8.03, 8.54, 12.974], [2.119, 8.528, 7.271], [7.323, 1.287, 8.752], [10.026, 3.853, 7.582], [3.101, 0.407, 6.685], [5.366, 3.873, 5.565], [5.682, 6.138, 11.382], [0.922, 7.451, 7.334], [7.864, 2.787, 18.501], [10.318, 2.737, 13.68], [9.201, 5.213, 7.982], [3.048, 4.848, 11.596], [5.391, 5.377, 9.988], [3.167, 1.871, 7.433], [7.318, 8.254, 6.099], [9.868, 2.04, 22.252], [8.514, 9.044, 23.712], [3.263, 5.54, 23.722], [8.513, 5.539, 23.714], [9.881, 5.539, 22.245], [7.212, 3.787, 23.351], [9.881, 9.041, 22.243], [5.006, 0.407, 17.696], [4.465, 2.069, 20.031], [0.553, 1.273, 16.257], [1.966, 7.289, 23.352], [7.218, 7.29, 23.343], [2.425, 8.038, 19.363], [8.455, 0.304, 21.762], [6.064, 2.042, 23.78], [2.315, 3.954, 16.303], [4.256, 7.321, 19.467], [3.205, 3.782, 21.771], [3.802, 4.458, 17.565], [1.959, 0.292, 23.359], [6.808, 3.624, 17.678], [4.74, 9.153, 20.135], [0.881, 6.867, 17.644], [9.834, 8.952, 20.096], [5.723, 0.126, 15.909], [0.811, 2.04, 23.781], [5.734, 3.787, 21.967], [10.322, 5.37, 18.472], [3.359, 3.712, 19.5], [4.629, 5.54, 22.249], [0.485, 3.787, 21.969], [6.073, 5.545, 23.772], [1.349, 4.051, 19.236], [0.359, 3.92, 16.825], [3.217, 7.292, 21.768], [5.733, 0.294, 21.967], [4.617, 2.041, 22.258], [10.034, 1.68, 20.06], [0.407, 2.316, 18.376], [7.252, 9.421, 19.524], [6.074, 9.038, 23.773], [5.869, 7.693, 11.376], [5.744, 7.292, 21.955], [9.145, 3.742, 18.784], [7.212, 0.293, 23.351], [7.227, 1.649, 19.525], [4.628, 9.042, 22.251], [8.005, 7.425, 19.761], [3.255, 2.043, 23.74], [5.542, 0.381, 19.604], [8.456, 3.781, 21.763], [2.227, 0.523, 16.776], [0.822, 5.543, 23.776], [9.63, 5.993, 20.146], [3.262, 9.043, 23.723], [4.22, 5.396, 20.088], [0.485, 0.294, 21.968], [3.204, 0.304, 21.773], [8.596, 8.222, 16.563], [9.488, 9.52, 17.715], [1.96, 3.787, 23.358], [8.505, 2.042, 23.731], [5.349, 9.65, 13.698], [0.496, 7.291, 21.959], [2.194, 5.875, 15.44], [8.468, 7.292, 21.758], [8.835, 0.163, 19.453], [0.866, 8.815, 18.647], [8.746, 6.795, 17.942], [0.821, 9.037, 23.775], [2.538, 2.786, 14.746], [6.985, 9.26, 16.312], [8.332, 6.904, 14.001], [2.51, 7.298, 16.677], [1.843, 9.046, 16.739], [6.42, 9.171, 12.222], [9.078, 2.589, 12.37], [4.185, 5.928, 12.068], [3.742, -0.079, 15.391], [1.205, 2.663, 11.399], [6.591, 1.793, 15.37], [5.844, 5.449, 16.894], [4.174, 7.154, 17.437], [1.541, 3.037, 13.247], [7.515, 6.623, 15.544], [6.307, 6.778, 19.059], [1.296, 0.301, 18.589], [9.366, 5.878, 12.969], [2.373, 6.621, 13.725], [2.477, 2.35, 17.712], [3.503, 7.886, 14.524], [9.107, 2.049, 15.458]]}, "run_times": ["melt and quench of 2 cells with the learned potential PET-MAD, 64 runs (164 atoms): 3,142 to 5,667 s each on 4 vCPUs (AMD EPYC).", "r²SCAN relaxation in VASP, 128 runs (164 atoms): 1,102 to 7,473 s each on 16 vCPUs (AMD EPYC, Intel Xeon).", "HSE06 single point in VASP, 4 runs (164 atoms): 1,458 to 1,995 s each on 16 vCPUs (AMD EPYC, Intel Xeon)."]}